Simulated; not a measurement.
{"formula": "V2Ga3Al4", "space_group": "C2/m", "property": "Bader charges", "method": {"name": "r²SCAN, with Bader's analysis of the density", "program": "our DFT code", "known_error": "In our tests on over 100 crystals, our DFT code's and VASP's mean charges of an element differed by 0.01 e in the median, and by about 0.3 e at most, in perchlorates, where our DFT code's match a calculation with all the electrons."}, "notes": ["Sites are numbered by element in the order of the structure's list, and are given only where an element's atoms differ by 0.05 e or more.", "A Bader charge is not an oxidation state: in a salt it's usually smaller, and in an alloy it also counts how the atoms share the space.", "Our own script averages the atoms' charges, and gives any maximum of the density on a bond between two like atoms of a non-metal or metalloid to those atoms.", "Electrons between the atoms, as in an electride, count as an atom's unless the density has a maximum there."], "structure": {"cell": {"a": 9.113, "b": 3.671, "c": 8.473, "beta": 111.37}, "sites": [["V", "4i", 0.3466, 0, 0.7842], ["Ga", "2a", 0, 0, 0], ["Ga", "4i", 0.3219, 0, 0.4448], ["Al", "4i", 0.0093, 0, 0.6731], ["Al", "4i", 0.3262, 0, 0.1116]], "relaxed_in": "r²SCAN", "starting_structure": "a calculated one from the Alexandria database"}, "values": {"mean_charges_e": {"V": 0.38, "Ga": -0.74, "Al": 0.36}, "charges_of_unlike_sites_e": {"Ga1": -0.81, "Ga2": -0.7, "Al1": 0.5, "Al2": 0.23}, "mean_basin_volumes_Å3": {"V": 13.2, "Ga": 17.7, "Al": 13.1}}, "ground_state": {"method": "r²SCAN", "program": "our DFT code", "energy_above_hull_meV_per_atom": 89, "magnetic_order": "none"}, "run_times": {"this_property": ["Our DFT code, r²SCAN single point with Bader charges (9 atoms, 675 k-points): 15 s on 16 vCPUs (AMD EPYC)."]}}